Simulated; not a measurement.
{"series": "Responses to fields and strains: ZnO with n Mg on cation sites, in a cell of 48 formula units, as a film at +1% strain", "what_changes": "the number n", "about": "These values are gathered from the members' own records, and the series may have further members that aren't given here. A pair of members is compared in the methods that have both. The methods disagree on it if two put it in opposite orders, each by more than any stated margin, and it's otherwise too close to tell if one is within that margin. Signs are counted likewise. A percentage is null where the mean size is within the margin. Agreement between methods doesn't show that they're right.", "quantities": [{"quantity": "the wurtzite phase's static permittivity along c", "methods_and_checks": ["DFT, for one domain at 0 K, from structures that the learned potential PET-MAD proposed. Each functional has its own relaxations. Against measurements, the static permittivity of stress-free cells in r²SCAN+rVV10 had errors of +12 to +18% (2 values) in ZnO and its alloys."], "members": [{"member": "n = 0 (Zn48O48)", "r²SCAN+rVV10": 9.77, "r²SCAN": 9.89, "PBEsol": 11.1, "LDA": 10.34}, {"member": "n = 8 (Zn40Mg8O48)", "r²SCAN+rVV10": 9.09, "r²SCAN": 9.19, "PBEsol": 10.08, "LDA": 9.45}, {"member": "n = 16 (Zn32Mg16O48)", "r²SCAN+rVV10": 8.54, "r²SCAN": 8.62, "PBEsol": 9.35, "LDA": 8.8}, {"member": "n = 24 (Zn24Mg24O48)", "r²SCAN+rVV10": 8.12, "r²SCAN": 8.16, "PBEsol": 8.8, "LDA": 8.34}, {"member": "n = 32 (Mg32Zn16O48)", "r²SCAN+rVV10": 7.76, "r²SCAN": 7.77, "PBEsol": 8.37, "LDA": 7.99}], "agreement": {"margin": 0.05, "all methods": {"on_each_member's_sign": {"agree": 5, "disagree": 0}, "on_each_pair's_order": {"agree": 10, "disagree": 0}}, "r²SCAN against r²SCAN+rVV10": {"on_each_member's_sign": {"agree": 5, "disagree": 0}, "on_each_pair's_order": {"agree": 10, "disagree": 0}, "mean_difference": 0.07, "mean_absolute_difference_as_percent_of_the_mean_size": 0.8, "mean_absolute_difference_in_changes_between_members_as_percent_of_their_mean_size": 5.6}, "PBEsol against r²SCAN+rVV10": {"on_each_member's_sign": {"agree": 5, "disagree": 0}, "on_each_pair's_order": {"agree": 10, "disagree": 0}, "mean_difference": 0.884, "mean_absolute_difference_as_percent_of_the_mean_size": 10.2, "mean_absolute_difference_in_changes_between_members_as_percent_of_their_mean_size": 35.1}, "LDA against r²SCAN+rVV10": {"on_each_member's_sign": {"agree": 5, "disagree": 0}, "on_each_pair's_order": {"agree": 10, "disagree": 0}, "mean_difference": 0.328, "mean_absolute_difference_as_percent_of_the_mean_size": 3.8, "mean_absolute_difference_in_changes_between_members_as_percent_of_their_mean_size": 16.6}}}, {"quantity": "the wurtzite phase's e33, in C/m²", "methods_and_checks": ["DFT, for one domain at 0 K, from structures that the learned potential PET-MAD proposed. Each functional has its own relaxations. Against measurements, the constants e of stress-free cells in r²SCAN+rVV10 had errors of +9 to +43% (3 values) in ZnO and its alloys."], "members": [{"member": "n = 0 (Zn48O48)", "r²SCAN+rVV10": 1.47, "r²SCAN": 1.4, "PBEsol": 1.37, "LDA": 1.44}, {"member": "n = 8 (Zn40Mg8O48)", "r²SCAN+rVV10": 1.54, "r²SCAN": 1.48, "PBEsol": 1.46, "LDA": 1.53}, {"member": "n = 16 (Zn32Mg16O48)", "r²SCAN+rVV10": 1.64, "r²SCAN": 1.57, "PBEsol": 1.56, "LDA": 1.64}, {"member": "n = 24 (Zn24Mg24O48)", "r²SCAN+rVV10": 1.77, "r²SCAN": 1.69, "PBEsol": 1.7, "LDA": 1.79}, {"member": "n = 32 (Mg32Zn16O48)", "r²SCAN+rVV10": 1.93, "r²SCAN": 1.84, "PBEsol": 1.87, "LDA": 1.98}], "agreement": {"margin": 0.015, "all methods": {"on_each_member's_sign": {"agree": 5, "disagree": 0}, "on_each_pair's_order": {"agree": 10, "disagree": 0}}, "r²SCAN against r²SCAN+rVV10": {"on_each_member's_sign": {"agree": 5, "disagree": 0}, "on_each_pair's_order": {"agree": 10, "disagree": 0}, "mean_difference": -0.074, "mean_absolute_difference_as_percent_of_the_mean_size": 4.4, "mean_absolute_difference_in_changes_between_members_as_percent_of_their_mean_size": 6.1}, "PBEsol against r²SCAN+rVV10": {"on_each_member's_sign": {"agree": 5, "disagree": 0}, "on_each_pair's_order": {"agree": 10, "disagree": 0}, "mean_difference": -0.078, "mean_absolute_difference_as_percent_of_the_mean_size": 4.7, "mean_absolute_difference_in_changes_between_members_as_percent_of_their_mean_size": 7.8}, "LDA against r²SCAN+rVV10": {"on_each_member's_sign": {"agree": 5, "disagree": 0}, "on_each_pair's_order": {"agree": 10, "disagree": 0}, "mean_difference": 0.006, "mean_absolute_difference_as_percent_of_the_mean_size": 1.3, "mean_absolute_difference_in_changes_between_members_as_percent_of_their_mean_size": 16.5}}}, {"quantity": "the wurtzite phase's d33 with its plane clamped, in pm/V", "methods_and_checks": ["DFT, for one domain at 0 K, from structures that the learned potential PET-MAD proposed. Each functional has its own relaxations. Against measurements, the constants d of stress-free cells in r²SCAN+rVV10 had errors of +71 to +122% (2 values) in ZnO and its alloys."], "members": [{"member": "n = 0 (Zn48O48)", "r²SCAN+rVV10": 7.26, "r²SCAN": 6.98, "PBEsol": 6.96, "LDA": 6.64}, {"member": "n = 8 (Zn40Mg8O48)", "r²SCAN+rVV10": 8.18, "r²SCAN": 7.87, "PBEsol": 7.94, "LDA": 7.61}, {"member": "n = 16 (Zn32Mg16O48)", "r²SCAN+rVV10": 9.47, "r²SCAN": 9.04, "PBEsol": 9.3, "LDA": 9.0}, {"member": "n = 24 (Zn24Mg24O48)", "r²SCAN+rVV10": 11.39, "r²SCAN": 10.72, "PBEsol": 11.3, "LDA": 11.14}, {"member": "n = 32 (Mg32Zn16O48)", "r²SCAN+rVV10": 14.36, "r²SCAN": 13.23, "PBEsol": 14.43, "LDA": 14.62}], "agreement": {"margin": 0.05, "all methods": {"on_each_member's_sign": {"agree": 5, "disagree": 0}, "on_each_pair's_order": {"agree": 10, "disagree": 0}}, "r²SCAN against r²SCAN+rVV10": {"on_each_member's_sign": {"agree": 5, "disagree": 0}, "on_each_pair's_order": {"agree": 10, "disagree": 0}, "mean_difference": -0.564, "mean_absolute_difference_as_percent_of_the_mean_size": 5.6, "mean_absolute_difference_in_changes_between_members_as_percent_of_their_mean_size": 11.8}, "PBEsol against r²SCAN+rVV10": {"on_each_member's_sign": {"agree": 5, "disagree": 0}, "on_each_pair's_order": {"agree": 10, "disagree": 0}, "mean_difference": -0.146, "mean_absolute_difference_as_percent_of_the_mean_size": 1.7, "mean_absolute_difference_in_changes_between_members_as_percent_of_their_mean_size": 5.1}, "LDA against r²SCAN+rVV10": {"on_each_member's_sign": {"agree": 5, "disagree": 0}, "on_each_pair's_order": {"agree": 10, "disagree": 0}, "mean_difference": -0.33, "mean_absolute_difference_as_percent_of_the_mean_size": 4.3, "mean_absolute_difference_in_changes_between_members_as_percent_of_their_mean_size": 11.9}}}, {"quantity": "the wurtzite phase's thickness coupling kt², in %", "methods_and_checks": ["DFT, for one domain at 0 K, from structures that the learned potential PET-MAD proposed. Each functional has its own relaxations. This quantity wasn't checked against measurements in ZnO."], "members": [{"member": "n = 0 (Zn48O48)", "r²SCAN+rVV10": 11.0, "r²SCAN": 10.1, "PBEsol": 8.9, "LDA": 9.5}, {"member": "n = 8 (Zn40Mg8O48)", "r²SCAN+rVV10": 13.5, "r²SCAN": 12.5, "PBEsol": 11.5, "LDA": 12.2}, {"member": "n = 16 (Zn32Mg16O48)", "r²SCAN+rVV10": 17.0, "r²SCAN": 15.7, "PBEsol": 14.9, "LDA": 15.9}, {"member": "n = 24 (Zn24Mg24O48)", "r²SCAN+rVV10": 21.9, "r²SCAN": 20.1, "PBEsol": 19.8, "LDA": 21.2}, {"member": "n = 32 (Mg32Zn16O48)", "r²SCAN+rVV10": 28.7, "r²SCAN": 26.1, "PBEsol": 26.7, "LDA": 29.0}], "agreement": {"margin": 0.15, "all methods": {"on_each_member's_sign": {"agree": 5, "disagree": 0}, "on_each_pair's_order": {"agree": 10, "disagree": 0}}, "r²SCAN against r²SCAN+rVV10": {"on_each_member's_sign": {"agree": 5, "disagree": 0}, "on_each_pair's_order": {"agree": 10, "disagree": 0}, "mean_difference": -1.52, "mean_absolute_difference_as_percent_of_the_mean_size": 8.3, "mean_absolute_difference_in_changes_between_members_as_percent_of_their_mean_size": 9.6}, "PBEsol against r²SCAN+rVV10": {"on_each_member's_sign": {"agree": 5, "disagree": 0}, "on_each_pair's_order": {"agree": 10, "disagree": 0}, "mean_difference": -2.06, "mean_absolute_difference_as_percent_of_the_mean_size": 11.2, "mean_absolute_difference_in_changes_between_members_as_percent_of_their_mean_size": 0.7}, "LDA against r²SCAN+rVV10": {"on_each_member's_sign": {"agree": 5, "disagree": 0}, "on_each_pair's_order": {"agree": 10, "disagree": 0}, "mean_difference": -0.86, "mean_absolute_difference_as_percent_of_the_mean_size": 5.3, "mean_absolute_difference_in_changes_between_members_as_percent_of_their_mean_size": 9.6}}}, {"quantity": "the wurtzite phase's C33, in GPa", "methods_and_checks": ["DFT, for one domain at 0 K, from structures that the learned potential PET-MAD proposed. Each functional has its own relaxations. Against measurements, the stiffness of stress-free cells in r²SCAN+rVV10 had errors of −19 to +14% (5 values) in ZnO and its alloys."], "members": [{"member": "n = 0 (Zn48O48)", "r²SCAN+rVV10": 202.0, "r²SCAN": 201.0, "PBEsol": 198.0, "LDA": 218.0}, {"member": "n = 8 (Zn40Mg8O48)", "r²SCAN+rVV10": 188.0, "r²SCAN": 188.0, "PBEsol": 183.0, "LDA": 201.0}, {"member": "n = 16 (Zn32Mg16O48)", "r²SCAN+rVV10": 173.0, "r²SCAN": 174.0, "PBEsol": 168.0, "LDA": 182.0}, {"member": "n = 24 (Zn24Mg24O48)", "r²SCAN+rVV10": 155.0, "r²SCAN": 158.0, "PBEsol": 150.0, "LDA": 160.0}, {"member": "n = 32 (Mg32Zn16O48)", "r²SCAN+rVV10": 134.0, "r²SCAN": 139.0, "PBEsol": 130.0, "LDA": 135.0}], "agreement": {"margin": 1.5, "all methods": {"on_each_member's_sign": {"agree": 5, "disagree": 0}, "on_each_pair's_order": {"agree": 10, "disagree": 0}}, "r²SCAN against r²SCAN+rVV10": {"on_each_member's_sign": {"agree": 5, "disagree": 0}, "on_each_pair's_order": {"agree": 10, "disagree": 0}, "mean_difference": 1.6, "mean_absolute_difference_as_percent_of_the_mean_size": 1.2, "mean_absolute_difference_in_changes_between_members_as_percent_of_their_mean_size": 8.9}, "PBEsol against r²SCAN+rVV10": {"on_each_member's_sign": {"agree": 5, "disagree": 0}, "on_each_pair's_order": {"agree": 10, "disagree": 0}, "mean_difference": -4.6, "mean_absolute_difference_as_percent_of_the_mean_size": 2.7, "mean_absolute_difference_in_changes_between_members_as_percent_of_their_mean_size": 1.8}, "LDA against r²SCAN+rVV10": {"on_each_member's_sign": {"agree": 5, "disagree": 0}, "on_each_pair's_order": {"agree": 10, "disagree": 0}, "mean_difference": 8.8, "mean_absolute_difference_as_percent_of_the_mean_size": 5.2, "mean_absolute_difference_in_changes_between_members_as_percent_of_their_mean_size": 22.5}}}]}